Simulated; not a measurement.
{"formula": "MgAl2S4", "space_group": "Pnma", "property": "point defect", "of": {"defect": "Eu on Mg's site"}, "method": {"name": "r²SCAN supercell at one k-point, searched from several starting structures in PBEsol, corrected for its size, and set against HSE06's band edges", "program": "VASP 6.6.1, with our DFT code for the band edges and the permittivity, and pydefect 0.10.1 for the correction", "known_error": "Levels of a 4f shell weren't checked against measurement, but in r²SCAN Eu's lay 1.1 and 2.9 eV nearer the valence band, in two crystals, than an empirical model of spectra puts them; formation energies were 0.5 eV off for Schottky and Frenkel pairs, nearly all in halides, and a like calculation of neutral oxygen vacancies was 0.8 eV off."}, "notes": ["Charges from +3 to −1 were calculated, in a supercell of 112 atoms whose images lie 13.9 Å apart. There, at one mean-value k-point, away from Γ, VASP relaxed 17 defect structures with PBEsol, and then, with r²SCAN, the best at each charge that the defect held. A relaxation stops, often at its first step in the second functional, once it is predicted to gain under 4 meV more in the first or 8 meV in the second, and that gain is counted. One that runs out of steps may have up to 50 meV left. The size correction (after Kumagai and Oba) uses a static permittivity of 9.3 to 10.1 by axis.", "Where Eu has a partly filled d or f shell, its levels are less sure, since r²SCAN misplaces such a shell. Spin–orbit coupling is left out, though it is strong in the f shell of Eu.", "The remaining notes are on the crystal's structure and ground state.", "The gap in r²SCAN is typically 20 to 30% too narrow, by our tests."], "caution": "The crystal's structure or ground state is in some doubt; see the notes after the results.", "values": {"host_band_gap_eV": 4.06, "stable_charges": [1, 0], "transition_levels": [{"charges": "+1/0", "above_valence_band_eV": 1.58, "below_conduction_band_eV": 2.48}], "formation_energy_with_fermi_level_at_valence_band_top_eV": {"+1": -0.49, "0": 1.09, "-1": 5.21}, "formation_energy_with_fermi_level_in_mid_gap_eV": 1.09, "growth_for_these_energies": {"favours_the_defect": "most", "chemical_potentials_from_elements_at_0_K_eV": {"Eu": -5.4, "Mg": -3.59}, "in_equilibrium_with": ["solid EuAl₂S₄ from the Materials Project"]}, "unpaired_electrons": {"+1": 6, "0": 7}, "capture_of_a_carrier": {"charge_before": 1, "captures": "electron", "zero_phonon_line_eV": 2.48, "relaxation_energy_eV": 0.25, "mean_phonon_energy_meV": 47, "huang_rhys_factor": 5.5, "classical_barrier_to_nonradiative_capture_eV": 4.87, "emission_peak_if_radiative_eV": 2.23, "emission_width_at_300_K_eV": 0.3}}, "structure": {"cell": {"a": 12.549, "b": 7.234, "c": 5.925}, "sites": [["Mg", "4c", 0.2347, 0.25, 0.4979], ["Al", "4a", 0, 0, 0], ["Al", "4c", 0.4149, 0.25, 0.91], ["S", "4c", 0.0739, 0.25, 0.7711], ["S", "4c", 0.4158, 0.25, 0.2868], ["S", "8d", 0.158, 0.5048, 0.2396]], "relaxed_in": "r²SCAN", "starting_structure": "a measured one from the Crystallography Open Database"}, "ground_state": {"method": "r²SCAN", "program": "our DFT code", "energy_above_hull_meV_per_atom": 0, "magnetic_order": "none"}, "notes_on_the_results": {"notes": ["Aligned by the mean electrostatic potential, HSE06's valence-band top lies 0.44 eV below r²SCAN's, and its conduction-band bottom 0.08 eV above r²SCAN's, whose gap is 3.53 eV with the supercell's settings. Unless it is said below, a deep level stays put while those edges move, so its depth changes by that edge's shift.", "No negative state was found to be stable in the gap (though the crossing (0/−1) lies only 0.06 eV inside the conduction band).", "At a charge of +1, with six unpaired electrons and 95% of the atoms' spin on one Eu, it has 6 S at 2.72 to 2.80 Å, where Mg had 6 S at 2.58 to 2.65 Å. At a charge of 0, with seven unpaired electrons and 99% of the atoms' spin on one Eu, it has 6 S at 2.75 to 2.87 Å, where Mg had 6 S at 2.58 to 2.65 Å.", "At a charge of +1 the defect can capture an electron from the conduction-band bottom, which frees 2.48 eV. The atoms then move, by 1.1 amu^½ Å in mass-weighted distance, and give 0.25 eV to phonons, so the emission peaks at 2.23 eV. Of that relaxation, 0.15 eV is the correction for the cell's size, mostly for the ions' polarisation beyond it. The motion and its forces are only those within the cell. By the forces that set off that motion, the phonons' mean energy is 47 meV, and so the Huang–Rhys factor is 5.5. That makes the band 0.26 eV wide at half its height in the cold, and 0.30 eV at 300 K. The two states' parabolas cross 4.9 eV up, which is the classical barrier to capture without light. Any error in HSE06's gap passes into these energies. Stiff modes rule the phonons' mean energy, so the Huang–Rhys factor is a lower bound. This isn't the light of a transition within Eu's own d or f shells, which wasn't calculated. In our tests in GaN, this method's emission peaks were 0.15 to 0.9 eV too low.", "With the Fermi level less than 0.49 eV above the valence-band top its energy is below zero, so it would form until it had pushed the Fermi level back.", "At a charge of −1, where it isn't stable, the last carriers may be the band's own, which only so small a cell holds near the defect. Each charge's spin was set by Hund's rule. Only the nearest neighbours are listed, so longer bonds may be left out. HSE06 often makes so wide a gap too narrow, by a few tenths of an eV or, in the widest, by over 2 eV, so levels may lie further from one edge or both than is given, and one just inside the true gap may be missed. The edges' error also passes into the formation energies of charged states, and of those with a shallow or localised carrier.", "The remaining notes are on the crystal's structure and ground state.", "Only estimates put some other structures of this formula higher, so one may still be lower. They rest on stored DFT results in ABINIT's r²SCAN, shifted by a fit to the scale of our DFT code's r²SCAN. Only the shift depends on structures that a learned potential relaxed."]}, "run_times": {"this_property": ["Our DFT code, r²SCAN single point (28 atoms, 16 k-points): 13 s on 4 vCPUs (AMD EPYC).", "Our DFT code, HSE06 single point with band energies (28 atoms, 18 k-points, bands at 4 k-points): 3.2 min on 16 vCPUs (AMD EPYC).", "Our DFT code, r²SCAN single point with band energies (28 atoms, 40 k-points, bands at 4 k-points): 18 s on 4 vCPUs (AMD EPYC).", "Our DFT code, r²SCAN DFPT Γ-point phonons, permittivity and Born charges with their ground state (28 atoms, 16 k-points, further k-points of its own for the field's response): 67 s on 16 vCPUs (AMD EPYC).", "pydefect, finite-size charge corrections, 19 runs: 2 to 4 s each on 4 vCPUs, summing to 46 s.", "Its runs, timed or not, include those on the perfect crystal, and any on an element, but not those behind its hull of competing phases."]}}